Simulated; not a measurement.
{"formula": "InRhI6", "space_group": "C2", "property": "refractive index and optical absorption", "method": {"name": "r²SCAN+rVV10 by independent particles, moved to HSE06's gap, without excitons, local fields, phonons or spin–orbit coupling", "program": "dft", "known_error": "In our tests on 54 crystals with direct gaps over 1.2 eV, it missed the refractive index measured below the gap by 3% on average, while Abbe numbers were about a quarter too high, and absorption near the edge was often only half the measured."}, "notes": ["Local fields would lower the index and the absorption most for light polarised perpendicular to its layers. In our tests on four layered semiconductors, that index less the one within the layers was 0.2 to 0.6 too high, so a large birefringence may be half the real one, and a small one many times too small or of the wrong sign. If p, d or f levels of I form a band edge, spin–orbit coupling mixes them, which can brighten a weak or forbidden transition, though not one that parity forbids, and can shrink the spread between polarisations.", "The onsets share the error of HSE06's gap. In our tests on 13 compounds of Ru, Rh or Os without moments, to which it gave under 2.3 eV, HSE06's gap was always wider than the measured one, by 0.35 eV on average.", "Coordinates of k are in the reciprocal axes of the conventional cell.", "The remaining notes are on the crystal's structure and ground state.", "In our tests on compounds of Rh, Ir, Pd, Pt or Au with oxygen or a halogen, the gap in r²SCAN+rVV10 was typically 30 to 50% narrower than HSE06's, which may itself be too wide.", "With spin–orbit coupling a gap in r²SCAN+rVV10 is usually too narrow, so it needn't be nearer the real one than the gap without."], "caution": "Some of these results are doubtful; see the notes after them.", "values": {"refractive_index_at_long_wavelengths": 2.52, "electronic_permittivity": 6.37, "refractive_index_at_589_nm": 2.91, "refractive_index_at_589_nm_by_polarisation": {"at 36° from c": 2.82, "at 17° from a": 2.95, "along b": 2.95}, "birefringence_at_long_wavelengths": 0.088, "birefringence_at_589_nm": 0.133, "abbe_number": null, "onset_of_direct_absorption_at_1_per_μm_eV": 2.4, "onset_above_band_gap_eV": 0.28, "onset_of_direct_absorption_at_10_per_μm_eV": 2.54, "direct_absorption_at_589_nm_per_μm": 0, "efficiency_of_an_ideal_solar_cell_0.5_μm_thick_by_direct_absorption_percent": 12.8}, "structure": {"cell": {"a": 7.084, "b": 12.219, "c": 7.026, "beta": 108.83}, "sites": [["In", "2a", 0, 0, 0], ["Rh", "2a", 0, 0.6662, 0], ["I", "4c", 0.2258, 0.8206, 0.2411], ["I", "4c", 0.2311, 0.5132, 0.239], ["I", "4c", 0.2319, 0.6653, 0.7647]], "relaxed_in": "r²SCAN+rVV10", "starting_structure": "a guess, made by putting other elements into another crystal's structure, and relaxing or resizing it with learned potentials"}, "ground_state": {"method": "r²SCAN+rVV10", "program": "dft", "energy_above_hull_meV_per_atom": 3, "magnetic_order": "none"}, "notes_on_the_results": {"notes": ["Every transition is moved up by 0.77 eV, which makes the least direct gap 2.34 eV, as in HSE06. The band gap in HSE06 is 2.12 eV, and without phonons nothing is absorbed between the two.", "The transition across r²SCAN+rVV10's least direct gap, at the zone-boundary point k = (0.5, 0.5, 0), is weak: its Kane energy 2|p|²/m is 0.07 eV, as a mean over polarisations. The first transition at that point whose mean Kane energy is 1 eV or more lies 2.74 eV higher.", "Some polarisation reaches 1 per μm at 2.37 eV, and at 2.46 eV all of them do, a spread of 0.09 eV. The first polarisation lies along b and the last at 29° from a, 90° apart.", "Up to 9 eV, the mean ε₂, smoothed by 0.1 eV, has peaks of 7.0 at 2.8 eV, 6.8 at 4.8 eV and 6.2 at 6.9 eV.", "The mean index rises by 0.8500 from 656 to 486 nm, for an Abbe number of 2.2, which doesn't count, since the crystal absorbs at or near those wavelengths.", "Sunlight (AM1.5G) offers 12.1 mA/cm² above the band gap of 2.12 eV, of which a film 500 nm thick on a mirror, with no reflection at its front, absorbs 7.7 by direct transitions. With only the radiative loss of a perfect absorber with that gap, a film's efficiency would be 12.8%.", "Spin–orbit coupling, which is left out, narrows the least direct gap by 0.33 eV, and may move the onsets by as much. The absorption at 589 nm could then be much stronger. A solar cell's efficiency could be far from this one."]}, "run_times": {"this_property": ["HSE06 single point with band energies (8 atoms, 4×4×4 k-mesh, bands at 4 k-points): 21 s on 16 vCPUs (AMD EPYC).", "r²SCAN+rVV10 single point with independent-particle optics (8 atoms, 4×4×4 k-mesh, 121 bands, k·p interpolation between the k-points): 50 s on 4 vCPUs (AMD EPYC).", "r²SCAN+rVV10 single point with independent-particle optics (8 atoms, 4×4×4 k-mesh, 1 k-point for the optics, 22 empty bands): 32 s on 4 vCPUs (AMD EPYC).", "Together these used 11 vCPU-minutes."]}}